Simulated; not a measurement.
{"formula": "BaLaMn2Se5", "space_group": "P4/mmm", "property": "relaxed structure and formation energy", "method": {"name": "r²SCAN+rVV10", "program": "dft"}, "notes": ["A learned potential took the relaxation's first steps, and DFT finished it. No distortion of lower symmetry was looked for, except any that an order of spins or orbitals brings, so the crystal may be unstable against one.", "The hull is built from a list of measured and predicted phases of these elements, in the same method. Most of those were relaxed by a learned potential and then loosely by DFT, which in a few left the potential's cell as it was.", "In our tests the cohesive energies of 22 transition metals missed by 0.4 eV per atom on average, and a compound carries its elements' errors in proportion.", "The states at the Fermi level are averaged over about 0.1 eV.", "A label such as Se1 counts that element's sites, in the structure's order.", "Our list of phases has no other structure of this formula, so none was compared.", "Without a U, r²SCAN+rVV10 can turn an insulating sulfide or selenide with moments into a metal, as r²SCAN did GaV₄S₈ in our tests, though most such metals had no gap in HSE06 either.", "r²SCAN+rVV10 can give a metal moments that are too large, or that the real one lacks, and can choose the wrong order."], "caution": "Some of these results are doubtful; see the notes after them.", "values": {"formation_energy_eV_per_atom": -1.572, "energy_above_hull_meV_per_atom": 66, "cohesive_energy_eV_per_atom": 4.56, "band_gap_eV": 0.0, "states_at_fermi_level_per_eV_per_atom": 0.12, "unenhanced_sommerfeld_coefficient_mJ_per_K2_per_mol_of_atoms": 0.27, "density_g_per_cm3": 5.51, "volume_Å3_per_atom": 26.16, "magnetic_order": "antiferromagnetic", "kind_of_order_is_decided_in_this_method": true, "net_moment_μB_per_formula_unit": 0.0, "dimensions_of_bonding": 3, "is_polar": false, "nearest_neighbours_Å": {"Mn–Se": 2.46, "La–Se": 3.11, "Ba–Se": 3.5}, "neighbours": {"Ba": "12 Se (4 at 3.50 and 8 at 3.83 Å) [BaSe₁₂ cuboctahedron]", "La": "8 Se at 3.11 Å [LaSe₈ cube]", "Mn": "5 Se (1 at 2.46 and 4 at 2.52 Å) [MnSe₅ square pyramid]", "Se1": "2 Mn at 2.46 Å (180° apart) and 4 Ba at 3.50 Å", "Se2": "2 Mn at 2.52 Å (159° apart), 2 La at 3.11 Å and 2 Ba at 3.83 Å"}, "lowest_mixture_of_other_formulas": [{"formula": "LaSe2", "space_group": "P2_1/c", "share_of_atoms": 0.333, "formation_energy_eV_per_atom": -2.043, "structure_is_from": "the Materials Project"}, {"formula": "MnSe", "space_group": "P6_3/mmc", "share_of_atoms": 0.333, "formation_energy_eV_per_atom": -0.93, "structure_is_from": "the Materials Project"}, {"formula": "Ba2MnSe3", "space_group": "Pnma", "share_of_atoms": 0.333, "formation_energy_eV_per_atom": -1.942, "structure_is_from": "the Materials Project"}], "energy_above_that_mixture_meV_per_atom": 66}, "structure": {"cell": {"a": 4.957, "c": 9.583}, "sites": [["Ba", "1a", 0, 0, 0], ["La", "1b", 0, 0, 0.5], ["Mn", "2h", 0.5, 0.5, 0.2562], ["Se", "1c", 0.5, 0.5, 0], ["Se", "4i", 0, 0.5, 0.3045]], "relaxed_in": "r²SCAN+rVV10", "before_relaxation": {"source": "a calculated one from the Open Quantum Materials Database", "space_group": "P4/mmm", "cell": {"a": 4.991, "c": 9.581}, "sites": [["Ba", "1a", 0, 0, 0], ["La", "1b", 0, 0, 0.5], ["Mn", "2h", 0.5, 0.5, 0.2582], ["Se", "1c", 0.5, 0.5, 0], ["Se", "4i", 0, 0.5, 0.3048]]}}, "notes_on_the_results": {"notes": ["Through its 12 Se, Ba shares faces with 4 Ba, 2 La and 8 Mn, and corners with 4 Ba and 8 La. Through its 8 Se, La shares faces with 2 Ba, edges with 4 La and 8 Mn, and corners with 8 Ba. Through its 5 Se, Mn shares faces with 4 Ba, edges with 4 La, and corners with 5 Mn (Mn–Se–Mn 159 to 180°).", "The formation energy is relative to bcc Ba, double hcp La, antiferromagnetic δ-Mn (lower in r²SCAN+rVV10 than its usual form) and trigonal Se.", "The Mn ions lie on a symmetry axis and, by a rough count from the net moment, may have their d level partly filled, and no run started from a Jahn–Teller distortion that alternates from ion to ion. So r²SCAN+rVV10 could have missed a gap that needs such a distortion, or an order of the orbitals or charges."], "on_the_method": {"known_error": "On compounds with a large volume per atom in our tests, it missed measured formation enthalpies by 0.06 eV per atom and volumes by 1.7% on average. Its competing phases and elements may have used any of our builds. Put on one zero, their energies agreed within 0.13 meV per atom in nine of ten, but about one magnetic run in fifty ended in another state."}}, "run_times": {"relaxation_and_ground_state": ["The learned potential PET-OMat, first guess at the structure, which DFT may not use (9 atoms): 10 s on 4 vCPUs (AMD EPYC).", "r²SCAN+rVV10 single point, 5 runs (9 atoms, spin-polarised): from 10 s (75 k-points) to 20 s (192 k-points, light settings) on 4 vCPUs (AMD EPYC), summing to 76 s.", "r²SCAN+rVV10 single point, 14 runs (spin-polarised): from 7 s (18 atoms, 96 k-points, light settings) to 19 s (18 atoms, 196 k-points) on 16 vCPUs (AMD EPYC), summing to 2.7 min.", "r²SCAN+rVV10 relaxation, 3 runs (spin-polarised, 5 steps): from 13 s (9 atoms, 192 k-points) to 25 s (18 atoms, 98 k-points) on 16 vCPUs (AMD EPYC), summing to 55 s.", "r²SCAN+rVV10 single point with band energies (9 atoms, 392 k-points, bands at 123 k-points, spin-polarised): 31 s on 16 vCPUs (AMD EPYC).", "Together these used 72 vCPU-minutes."]}}